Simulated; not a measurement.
{"formula": "Pd2Te2Se", "space_group": "P2_1/m", "property": "band gap", "method": {"name": "HSE06, without phonons or spin–orbit coupling, but for the values that name the coupling", "program": "dft", "known_error": "In our tests HSE06 closed several narrow gaps, of up to 0.3 eV, and an optical one of 0.75 eV. A zero can also be false where the real crystal has a lower symmetry."}, "notes": ["The calculation keeps the crystal's symmetry, so it could miss a gap that needs orbitals or charges to order, or atoms to pair."], "structure": {"cell": {"a": 5.737, "b": 3.855, "c": 10.356, "beta": 92.65}, "sites": [["Pd", "2e", 0.001, 0.25, 0.1687], ["Pd", "2e", 0.7521, 0.25, 0.4146], ["Te", "2e", 0.2566, 0.25, 0.4097], ["Te", "2e", 0.7526, 0.25, 0.9367], ["Se", "2e", 0.2805, 0.25, 0.7544]], "relaxed_in": "r²SCAN", "starting_structure": "a calculated one from the Alexandria database"}, "values": {"band_gap_eV": 0.0, "band_gap_with_spin_orbit_eV": 0.0}, "ground_state": {"method": "r²SCAN", "program": "dft", "energy_above_hull_meV_per_atom": 50, "band_gap_eV": 0.0, "band_gap_with_spin_orbit_eV": 0.0, "magnetic_order": "none"}, "notes_on_the_results": {"notes": ["When HSE06 is made self-consistent with spin–orbit coupling, there is still no gap."]}, "run_times": {"this_property": ["HSE06 single point with band energies (10 atoms, 72 k-points, bands at 10 k-points): 57 s on 16 vCPUs (AMD EPYC).", "HSE06 single point (10 atoms, 72 k-points): 31 s on 16 vCPUs (AMD EPYC).", "r²SCAN+SOC single point with band energies (10 atoms, 126 k-points, with a search for the band edges over many further k-points): 34 s on 16 vCPUs (AMD EPYC).", "HSE06+SOC single point with band energies (10 atoms, 72 k-points, bands at 3 k-points): 4.0 min on 32 vCPUs (AMD EPYC).", "Together these used 2.6 vCPU-hours."]}}